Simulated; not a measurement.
{"formula": "MgHfN2", "space_group": "R-3m", "property": "electronic permittivity and Born charges", "method": {"name": "HSE06 perturbation theory, with the ions held, on the structure from r²SCAN", "program": "dft", "known_error": "In our tests of HSE06 on 19 crystals without moments, the electronic permittivity was typically 2% from the measured one, and at worst 35% too low."}, "notes": ["The indices and the reflectance, at normal incidence, hold well below the gap and above the vibrations, and the polarisability is by Clausius and Mossotti's relation. A single permittivity is a mean over directions, and the single index and the reflectance follow from the mean electronic permittivity. The principal indices are listed lowest first, and the birefringence is their spread.", "Tensors have x along a and y in the plane of a and b, and a Born tensor is that of the atom at its site's listed position, with a row for each direction of the field.", "The structure's stability wasn't tested in HSE06.", "The values leave out spin–orbit coupling.", "The remaining notes are on the crystal's structure and ground state.", "The gap in r²SCAN is typically 20 to 30% too narrow, by our tests."], "values": {"electronic_permittivity": 6.69, "refractive_index": 2.59, "principal_refractive_indices": [2.363, 2.691, 2.691], "birefringence": 0.328, "reflectance_below_the_gap": 0.196, "electronic_polarisability_Å3_per_formula_unit": 7.01, "electronic_permittivity_tensor": [[7.24, 0, 0], [0, 7.24, 0], [0, 0, 5.58]], "born_charges_e": [{"site": "Mg", "mean": 2.27, "tensor": [[1.93, 0, 0], [0, 1.93, 0], [0, 0, 2.94]]}, {"site": "Hf", "mean": 5.04, "tensor": [[5.98, 0, 0], [0, 5.98, 0], [0, 0, 3.17]]}, {"site": "N", "mean": -3.66, "tensor": [[-3.96, 0, 0], [0, -3.96, 0], [0, 0, -3.05]]}]}, "structure": {"cell": {"a": 3.182, "c": 15.351}, "sites": [["Mg", "3a", 0, 0, 0], ["Hf", "3b", 0, 0, 0.5], ["N", "6c", 0, 0, 0.2456]], "relaxed_in": "r²SCAN", "starting_structure": "a calculated one from the Alexandria database"}, "ground_state": {"method": "r²SCAN", "program": "dft", "energy_above_hull_meV_per_atom": 13, "magnetic_order": "none"}, "notes_on_the_results": {"notes": ["The remaining notes are on the crystal's structure and ground state.", "The crystal lies 13 meV per atom above another structure of this formula, one built by analogy with a form of MgZrN₂, in space group I4_1/amd."]}, "run_times": {"this_property": ["HSE06 single point (4 atoms, 108 k-points): 10 s on 16 vCPUs (AMD EPYC).", "HSE06 DFPT permittivity and Born charges with their ground state (4 atoms, 108 k-points, 864-point k-mesh for the field's response in a reduced basis, 1,176-point k-mesh for the sum of the electric susceptibility, 48-point k-mesh for the exact exchange in that response): 3.2 min on 16 vCPUs (AMD EPYC).", "Together these used 54 vCPU-minutes."]}}